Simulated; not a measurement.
{"formula": "C34H22F4", "space_group": "P-1", "property": "relaxed structure and formation energy", "method": {"name": "r²SCAN+rVV10", "program": "dft", "known_error": "On molecular and organic crystals with hydrogen in our tests, none with a Hubbard U, it put 14 formation energies 0.1 eV per atom below their measured enthalpies, and made volumes 5% too small, on average. Its competing phases and elements may have used any of our builds. Put on one zero, their energies agreed within 0.13 meV per atom in nine of ten, but about one magnetic run in fifty ended in another state."}, "notes": ["The hull is built from a list of measured and predicted phases of these elements, in the same method. Most of those were relaxed by a learned potential and then loosely by DFT, which in a few left the potential's cell as it was.", "The formation energy leaves out zero-point energy, which matters with so much hydrogen.", "The cohesive energy is relative to free atoms, and not to free molecules.", "An organic compound can lie far above the hull and still keep, since its bonds change only over high barriers.", "The groups are judged by their atoms' distances, and leave out bonds to metals.", "A label such as C1 counts that element's sites, in the structure's order.", "The formation energy is relative to graphite, H₂ molecules and F₂ molecules.", "Our list of phases has no other structure of this formula, so none was compared.", "In a crystal of molecules, the gap in r²SCAN+rVV10 was typically 35 to 45% narrower than by G₀W₀ in our tests."], "values": {"formation_energy_eV_per_atom": -0.105, "energy_above_hull_meV_per_atom": 216, "cohesive_energy_eV_per_atom": 5.39, "band_gap_eV": 2.14, "gap_is_direct": false, "least_direct_gap_eV": 2.25, "density_g_per_cm3": 1.43, "volume_Å3_per_atom": 9.82, "magnetic_order": "none", "covalent_groups_of_non_metals_per_formula_unit": {"C34H22F4": 1}, "dimensions_of_bonding": 0, "is_polar": false, "nearest_neighbours_Å": {"C–H": 1.08, "C–C": 1.35, "C–F": 1.35}, "neighbours": {"C1, C2, C5, C7, C8, C9, C10, C12, C13, C14 and C16": "1 H at 1.08 to 1.09 Å and 2 C at 1.35 to 1.46 Å (C–C–C 116 to 130°)", "C3, C11, C15 and C17": "3 C at 1.39 to 1.48 Å", "C4 and C6": "1 F at 1.35 Å and 2 C at 1.38 Å", "H1, H2, H3, H4, H5, H6, H7, H8, H9, H10 and H11": "1 C at 1.08 to 1.09 Å", "F1 and F2": "1 C at 1.35 Å"}, "lowest_mixture_of_other_formulas": [{"formula": "C", "share_of_atoms": 0.492}, {"formula": "CH4", "space_group": "I-43m", "share_of_atoms": 0.375, "formation_energy_eV_per_atom": -0.258, "structure_is_from": "the Materials Project"}, {"formula": "HF", "space_group": "Cmc2_1", "share_of_atoms": 0.133, "formation_energy_eV_per_atom": -1.678, "structure_is_from": "our own calculations"}], "energy_above_that_mixture_meV_per_atom": 216}, "structure": {"cell": {"a": 7.927, "b": 8.148, "c": 10.697, "alpha": 67.91, "beta": 90.13, "gamma": 68.83}, "sites": [["C", "2i", 0.0025, 0.3072, 0.4709], ["C", "2i", 0.0531, 0.9314, 0.3363], ["C", "2i", 0.1178, 0.7489, 0.4437], ["C", "2i", 0.129, 0.9492, 0.6834], ["C", "2i", 0.1322, 0.2328, 0.998], ["C", "2i", 0.1837, 0.1814, 0.4974], ["C", "2i", 0.225, 0.2914, 0.0721], ["C", "2i", 0.2054, 0.189, 0.8908], ["C", "2i", 0.2536, 0.0007, 0.6036], ["C", "2i", 0.3083, 0.6561, 0.2261], ["C", "2i", 0.3128, 0.6195, 0.4698], ["C", "2i", 0.3685, 0.7059, 0.1053], ["C", "2i", 0.3888, 0.3078, 0.0379], ["C", "2i", 0.3674, 0.2082, 0.8553], ["C", "2i", 0.4063, 0.5871, 0.3636], ["C", "2i", 0.4077, 0.5326, 0.6023], ["C", "2i", 0.4602, 0.2715, 0.9269], ["H", "2i", 0.0048, 0.2191, 0.0247], ["H", "2i", 0.0436, 0.5529, 0.6138], ["H", "2i", 0.1438, 0.9809, 0.2705], ["H", "2i", 0.1369, 0.1371, 0.8357], ["H", "2i", 0.1697, 0.325, 0.1563], ["H", "2i", 0.1702, 0.6589, 0.223], ["H", "2i", 0.2787, 0.7314, 0.0172], ["H", "2i", 0.3362, 0.5648, 0.6816], ["H", "2i", 0.3958, 0.9044, 0.621], ["H", "2i", 0.4245, 0.1706, 0.7732], ["H", "2i", 0.4619, 0.3524, 0.0962], ["F", "2i", 0.1889, 0.7719, 0.7862], ["F", "2i", 0.299, 0.2365, 0.4147]], "relaxed_in": "r²SCAN+rVV10", "before_relaxation": {"source": "a measured one from the Crystallography Open Database", "space_group": "P-1", "cell": {"a": 8.054, "b": 8.725, "c": 10.764, "alpha": 67.07, "beta": 88.05, "gamma": 66.99}, "sites": [["C", "2i", 0.0006, 0.3048, 0.4699], ["C", "2i", 0.0574, 0.9211, 0.3407], ["C", "2i", 0.1199, 0.7467, 0.4457], ["C", "2i", 0.1226, 0.9637, 0.6765], ["C", "2i", 0.1401, 0.23, 0.9879], ["C", "2i", 0.1792, 0.1822, 0.4944], ["C", "2i", 0.2176, 0.2889, 0.0607], ["C", "2i", 0.2215, 0.1881, 0.885], ["C", "2i", 0.2454, 0.0101, 0.5972], ["C", "2i", 0.3105, 0.6492, 0.2286], ["C", "2i", 0.3158, 0.6188, 0.4708], ["C", "2i", 0.3704, 0.7024, 0.109], ["C", "2i", 0.3776, 0.3104, 0.0284], ["C", "2i", 0.3805, 0.2091, 0.8515], ["C", "2i", 0.4066, 0.5795, 0.3666], ["C", "2i", 0.4094, 0.5397, 0.601], ["C", "2i", 0.46, 0.2734, 0.9216], ["H", "2i", 0.028, 0.215, 0.014], ["H", "2i", 0.042, 0.573, 0.607], ["H", "2i", 0.136, 0.955, 0.285], ["H", "2i", 0.166, 0.143, 0.834], ["H", "2i", 0.169, 0.316, 0.136], ["H", "2i", 0.189, 0.645, 0.227], ["H", "2i", 0.294, 0.733, 0.027], ["H", "2i", 0.345, 0.573, 0.67], ["H", "2i", 0.37, 0.929, 0.61], ["H", "2i", 0.435, 0.181, 0.778], ["H", "2i", 0.435, 0.351, 0.081], ["F", "2i", 0.1813, 0.7937, 0.7788], ["F", "2i", 0.2956, 0.2335, 0.4113]]}}, "measured": ["Measured at an unlisted temperature: a = 8.054 Å, b = 8.725 Å, c = 10.764 Å, α = 67.07°, β = 88.05° and γ = 66.99° (Xie et al., The journal of physical chemistry. B, 2006; COD 1505754). The relaxed volume is 7.2% smaller. In the measured cell, the relaxed fractional coordinates put every atom but H within 0.16 Å of its measured place, and every H within 0.29 Å. A measured place of H is often rough, above all where it was found with X-rays, which hardly see H and put it too near the atom that it is bonded to."], "notes_on_the_results": {"notes": ["DFT reaches this structure both by itself and after a learned potential has taken the relaxation's first steps. No distortion of lower symmetry was looked for, except any that an order of spins or orbitals brings, so the crystal may be unstable against one.", "Its volume ends 7% smaller and its cell's b ends 7% shorter than in the measured structure from which it began. The calculation leaves out thermal and zero-point expansion.", "The strongest bonds, judged by their lengths, form separate C₃₄H₂₂F₄ groups, and the shortest contact between those is H–H at 2.15 Å. Between atoms other than H it is C–F at 3.13 Å.", "No moments survive from a start with parallel spins.", "The band gap is indirect, from the zone-boundary point k = (0.5, 0.5, 0) to the zone-boundary point k = (0, 0.5, 0). The least direct gap lies at the zone-boundary point k = (0, 0.5, 0). Here k is in the reciprocal axes of the conventional cell."]}, "run_times": {"relaxation_and_ground_state": ["The learned potential PET-MAD, first guess at the structure, which DFT may not use (60 atoms): 34 s on 4 vCPUs (AMD EPYC).", "r²SCAN+rVV10 single point, 2 runs (60 atoms, 18 k-points, spin-polarised): 13 to 14 s each on 16 vCPUs (AMD EPYC).", "r²SCAN+rVV10 relaxation, 5 runs (60 atoms): from 9 s (12 k-points, 2 steps) to 30 s (18 k-points, 15 steps) on 16 vCPUs (AMD EPYC), summing to 99 s.", "r²SCAN+rVV10 single point with band energies, 3 runs (60 atoms, 18 k-points): from 15 s (bands at 30 k-points) to 26 s (bands at 93 k-points) on 16 vCPUs (AMD EPYC), summing to 58 s.", "Together these used 51 vCPU-minutes."]}}